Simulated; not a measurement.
{"material": "amorphous Ga₂O₃", "defect": "La in place of Ga", "method": "These results are calculated by density functional theory, in the hybrid HSE06 unless a key names another functional. The film is modelled by 6 periodic cells, with no surface, which were chosen from 8 for a low energy and a wide gap. First the learned potential PET-MAD-S 1.6 quenched them from the melt at about 50 K/ps, with springs to keep hot anions from pairing. r²SCAN then aged each by keeping whichever of over 100 local disturbances lowered it, and r²SCAN+rVV10 relaxed it to zero stress. Plain r²SCAN then relaxed its atoms once more. Each site is a random Ga atom of a cell. The film only relaxes about the defect, and isn't melted or annealed with it, so an impurity that was there during growth may be bonded otherwise. Our plane-wave PAW DFT code relaxed each charge at fixed volume and spin, first in r²SCAN (500 eV) from distorted starts and from the neighbouring charges' structures, and then in HSE06 (450 eV) from the best of those, at the k-point (¼, ¼, ¼), with Γ too for the band edges. Spin–orbit coupling and zero-point motion are left out. Charged cells have Kumagai and Oba's correction, and vertical levels that of Gake et al., both in our own code, with the film's dielectric constants from perturbation theory in r²SCAN, at Γ in one to three of its cells.", "known_error": "In our tests, mostly on vacancies, H and main-group guests in oxides and nitrides, a site's thermodynamic level in HSE06 moved by 0.05 eV in VASP at the same structures (root mean square), by 0.2 in a cell four times as large, and by 0.2 with 60% more starts, which moved a mean of six sites by 0.1. Most hardly moved, and a few by 1 eV or more. Those starts moved HSE06's vertical levels by 0.4 eV, and formation energies in both HSE06 and r²SCAN by 0.2, apart from two sites in Si₃N₄. Where we compared them, HSE06's gaps of such cells lay from about 1.5 eV under measured ones (SiO₂ and AlN) to about 1 over (Nb₂O₅), so whether a level near an edge is in a real film's gap isn't settled.", "check_against_measurements": "In HSE06, eleven vertical levels in amorphous oxides were 0.9 eV from measured absorption, photoemission and detrapping energies (root mean square), which misses our bar of 0.6, though an absorption also has the attraction that these leave out. The error in a change was 1.2 eV, against 2.1 for predicting none. HSE06's thermodynamic levels in two silicate glasses failed against redox potentials in melts: under 80% of pairs were in order, and changes were worse than predicting none. A melt compensates each charge and these cells don't, and the errors follow the defect's charge, by about 1 eV for each unit.", "definitions": "A level is the Fermi level at which two relaxed charges are equal in energy, whatever barrier lies between them. A vertical level keeps the atoms of its first charge, and has no attraction between electron and hole. Each method's edges are its own highest filled and lowest empty levels of the same cell with nothing added. They can be tail states, and they and the film's own traps can lie on the miscoordinated atoms that a fast quench leaves. U is the level at which a charge gains an electron less that at which it loses one. It is given only at sites where every carrier is on or beside the defect, and the spin on the La changes in both steps with no bond between anions made or broken, so its mean needn't be the difference of the mean levels. A carrier counts as spread if under about half of it lies in a sphere of 15 atoms' volume. So small a cell can't hold a shallow, hydrogen-like state. A state with no unpaired electron is spin-restricted. Each method has its own state of each charge, which is the lowest that it found, except that one with a spread carrier has to be 0.7 eV lower to count, and one with a carrier trapped elsewhere 0.5 eV. Charges that weren't tried can be lower, as the film itself can trap further carriers. A bond is any contact within 0.45 Å of the covalent radii's sum that no third atom bridges at over 80°. Formation energies have the Fermi level at the method's own valence edge, and exchange atoms with double hcp La and α-Ga. They leave out what the glass itself gained, where undoing the defect shows a gain. If the La held all the change, its formal valence would be the charge plus 3.", "charges_tried": ["+1", "0", "−1"], "sites": 6, "levels": [{"charges": "+1/0", "above_valence_edge_in_hse06_ev": {"mean": 0.92, "standard_deviation": 0.24, "sites": 6}, "below_conduction_edge_in_hse06_ev": {"mean": 2.83, "standard_deviation": 0.27, "sites": 6}, "above_valence_edge_by_site_in_hse06_ev": [0.69, 1.17, 0.92, 0.57, 1.08, 1.1], "above_valence_edge_where_all_carriers_are_on_or_beside_the_defect_in_hse06_ev": {"mean": 0.81, "standard_deviation": 0.32, "sites": 3}, "above_valence_edge_in_r2scan_ev": {"mean": 0.22, "standard_deviation": 0.25, "sites": 6}, "notes_on_hse06": ["At 3 of the 6 sites the spin changes on the atoms beside the La, and hardly on the La itself.", "At 3 of the 6 sites a carrier lies mainly on the film's atoms beyond the defect's first neighbours at charge +1, in a trap that the film has anyway or that the defect made."]}, {"charges": "0/−1", "above_valence_edge_in_hse06_ev": null, "below_conduction_edge_in_hse06_ev": null, "above_valence_edge_by_site_in_hse06_ev": [null, null, null, null, null, null], "notes_on_hse06": ["At all 6 sites there is no value, as a carrier is spread over the cell at charge −1."]}], "vertical_levels": [{"from_charge": "+1", "to_charge": "0", "above_valence_edge_in_hse06_ev": {"mean": 2.51, "standard_deviation": 0.41, "sites": 3}, "below_conduction_edge_in_hse06_ev": {"mean": 1.24, "standard_deviation": 0.44, "sites": 3}, "above_valence_edge_by_site_in_hse06_ev": [2.32, 2.99, null, 2.24, null, null], "notes_on_hse06": ["At 3 of the 6 sites there is no value, as a carrier lay away from the defect, the orbital nearest the gap wasn't the defect's, the changed state wasn't found on it, or a calculation failed. The mean leaves such sites out."]}], "states_in_hse06": [{"charge": "+1", "sites_by_where_its_carriers_lie": {"on or beside the defect": 3, "some trapped elsewhere in the film": 3}, "sites_where_it_is_the_lowest_of_the_charges_tried_somewhere_in_the_gap": 6, "sites_by_unpaired_electrons": {"1": 6}, "sites_by_element_with_most_spin": {"O": 6}, "the_guests_spin_and_bonds_are_of": "the 3 of these sites with no carrier elsewhere", "spin_on_the_added_La_where_the_state_has_unpaired_electrons": {"mean": 0.0, "standard_deviation": 0.02, "sites": 3}, "bonds_of_the_added_La": {"O": {"mean_number": 7.3, "mean_length_angstrom": 2.49}}, "formation_energy_in_r2scan_ev": {"mean": -3.78, "standard_deviation": 0.62, "sites": 6}}, {"charge": "0", "sites_where_it_is_the_lowest_of_the_charges_tried_somewhere_in_the_gap": 6, "sites_by_unpaired_electrons": {"0": 6}, "bonds_of_the_added_La": {"O": {"mean_number": 6.8, "mean_length_angstrom": 2.46}}, "formation_energy_in_r2scan_ev": {"mean": -3.56, "standard_deviation": 0.61, "sites": 6}}, {"charge": "−1", "sites_by_where_its_carriers_lie": {"some spread over the cell": 6}, "sites_where_it_is_the_lowest_of_the_charges_tried_somewhere_in_the_gap": 0}], "film": {"cells": 6, "atoms_in_a_cell": {"Ga": 42, "O": 63}, "atoms_of_all_its_cells_by_number_of_bonds_in_r2scan": {"Ga": {"4": 111, "5": 120, "6": 21}, "O": {"2": 10, "3": 322, "4": 46}}, "density_in_r2scan_rvv10_g_per_cm3": 5.35, "static_dielectric_constant_in_r2scan": 11.3, "electronic_dielectric_constant_in_r2scan": 3.55, "gap_in_hse06_ev": 3.75, "gap_in_r2scan_ev": 2.55, "cells_found_to_trap_one_hole_stably_with_nothing_added_in_hse06": "6 of 6", "level_of_that_hole_above_valence_edge_in_hse06_ev": {"mean": 0.84, "standard_deviation": 0.19, "sites": 6}, "cells_found_to_trap_one_electron_stably_with_nothing_added_in_hse06": "0 of 6"}, "run_times": ["a batch of r²SCAN relaxations in our DFT code, 83 runs (105 atoms): 14 to 727 s each on 16 vCPUs (AMD EPYC).", "a batch of r²SCAN single points in our DFT code, 6 runs (105 atoms): 9 to 13 s each on 16 vCPUs (AMD EPYC).", "a batch of HSE06 relaxations in our DFT code, 35 runs (105 atoms): 83 to 1,969 s each on 16 vCPUs (AMD EPYC, Intel Xeon).", "a batch of HSE06 single points in our DFT code, 10 runs (105 atoms): 29 to 568 s each on 16 vCPUs (AMD EPYC)."]}